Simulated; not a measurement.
{"formula": "YAgZnGa2", "space_group": "I-4m2", "property": "plasma frequency and Fermi velocity", "method": {"name": "r²SCAN", "program": "The DFT code and BoltzTraP2 26.3.1", "known_error": "In our tests on 28 metals, its plasma frequencies missed the measured ones by 13% in the median and were mostly too high, most of all in the magnets Fe and FeSn, at 1.7 and 2.6 times the measured."}, "notes": ["BoltzTraP2 interpolated the bands from 210 irreducible k-points. The sums over the Fermi surface are at 300 K, without spin–orbit coupling. The plasma frequency is Drude's, unscreened. All electrons are taken to have one mean free path λ, which isn't calculated. Correlations that make electrons heavier are left out."], "structure": {"cell": {"a": 4.167, "c": 10.808}, "sites": [["Y", "2a", 0, 0, 0], ["Ag", "2c", 0, 0.5, 0.25], ["Zn", "2d", 0, 0.5, 0.75], ["Ga", "4e", 0, 0, 0.3888]], "relaxed_in": "r²SCAN", "starting_structure": "a calculated one from the Alexandria database"}, "values": {"plasma_frequency_eV": 5.96, "rms_fermi_velocity_1e5_m_per_s": 8.84, "resistivity_times_mean_free_path_1e-16_ohm_m2": 13.1, "lowest_plasma_frequency_eV": 5.42, "highest_plasma_frequency_eV": 6.93, "resistivity_times_mean_free_path_along_best_axis_1e-16_ohm_m2": 9.68, "resistivity_times_mean_free_path_along_worst_axis_1e-16_ohm_m2": 15.8}, "ground_state": {"method": "r²SCAN", "program": "dft", "energy_above_hull_meV_per_atom": 30, "magnetic_order": "none"}, "notes_on_the_results": {"notes": ["The plasma frequency is 5.42 eV in the ab plane and 6.93 along c, with a root mean square of 5.96. On their own k-mesh, these sums have 0.33 states per eV and atom at the Fermi level.", "The resistivity times λ is 15.8 × 10⁻¹⁶ Ω m² in the ab plane and 9.68 along c, with a harmonic mean of 13.1."]}, "run_times": {"this_property": ["r²SCAN single point with band energies, 3 runs (5 atoms, 512 k-points): from 11 s (bands at 89 k-points) to 32 s (bands at 320 k-points) on 4 vCPUs (AMD EPYC), summing to 61 s.", "BoltzTraP2, band interpolation and Boltzmann transport, 2 runs (5 atoms, 3 bands): 8 s (89 irreducible k-points) and 8 s (210 irreducible k-points) on 4 vCPUs (AMD EPYC).", "Together these used 5.1 vCPU-minutes."]}}